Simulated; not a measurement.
{"formula": "MgCdSn2As4", "space_group": "I-4", "property": "point defect", "of": {"defect": "Cd on Mg's site"}, "method": {"name": "DD-RSH-CAM supercell at one k-point, with the atoms held where r²SCAN+rVV10 left them after a search in PBEsol, and corrected for its size", "program": "VASP 6.6.1, with our DFT code for the band gap and the permittivities, and pydefect 0.10.1 for the correction", "known_error": "This sort of defect wasn't checked systematically, but donors' levels deeper than 0.1 eV were 0.4 eV from measured ones on average, and anion vacancies' 0.2 eV."}, "notes": ["Charges from +2 to −2 were calculated, in a supercell of 48 atoms whose images lie 11.3 Å apart. There, at one mean-value k-point, away from Γ, VASP relaxed 15 defect structures with PBEsol, and then, with r²SCAN+rVV10, the best at each charge that the defect held. A relaxation stops, often at its first step in the second functional, once it is predicted to gain under 4 meV more in the first or 8 meV in the second, and that gain is counted. One that runs out of steps may have up to 50 meV left. The size correction (after Kumagai and Oba) uses a static permittivity of 13.8 to 14.3 by axis.", "An electron that might trap itself beside it wasn't sought. Only the nearest neighbours are listed, so longer bonds may be left out."], "caution": "The crystal's structure or ground state is in some doubt; see the notes after the results.", "values": {"host_band_gap_eV": 0.95, "stable_charges": [0], "transition_levels": []}, "structure": {"cell": {"a": 6.094, "c": 11.909}, "sites": [["Mg", "2a", 0, 0, 0], ["Cd", "2c", 0, 0.5, 0.25], ["Sn", "2b", 0, 0, 0.5], ["Sn", "2d", 0, 0.5, 0.75], ["As", "8g", 0.2469, 0.2521, 0.8765]], "relaxed_in": "r²SCAN+rVV10", "starting_structure": "a calculated one from the Open Quantum Materials Database"}, "ground_state": {"method": "r²SCAN+rVV10", "program": "our DFT code", "energy_above_hull_meV_per_atom": 0, "magnetic_order": "none"}, "notes_on_the_results": {"notes": ["VASP then ran DD-RSH-CAM on one of the defect's structures and on the perfect cell, with the atoms held. Those are the states that were stable in r²SCAN or might become so, and the hybrid hasn't tested any other charge. The valence-band top is the perfect cell's highest level, moved by r²SCAN's step from its k-point to the true top, and the gap of 0.9 eV is DD-RSH-CAM's by our DFT code. These values leave out spin–orbit coupling, which narrows the ground state's gap by 0.08 eV. DD-RSH-CAM's share of exact exchange falls from 100% at short range to 9% at long range, which is the inverse of the crystal's electronic permittivity, and is half way between at 0.4 Å.", "The defect is neutral at every Fermi level, with no level found in the gap. No positive state was found to be stable in the gap. No negative state was found to be stable in the gap.", "Counting from the valence-band top, the study from r²SCAN+rVV10's energies, in HSE06's gap of 0.8 eV, has no level in the gap.", "At a charge of 0, it has 4 As at 2.62 Å, where Mg had 4 As at 2.61 Å.", "The remaining notes are on the crystal's structure and ground state.", "At its size, the gap in r²SCAN+rVV10 is typically 20 to 40% too narrow, by our tests, and can be under half the real one."]}, "run_times": {"this_property": ["Our DFT code, r²SCAN DFPT permittivity and Born charges with their ground state (8 atoms, 200 k-points, further k-points of its own for the field's response): 1.8 min on 16 vCPUs (AMD EPYC).", "Our DFT code, RPA@r²SCAN dielectric matrix at one q-point with its ground state (8 atoms, 4 k-points, 922 empty bands, 150 eV screening cutoff): 28 s on 16 vCPUs (AMD EPYC).", "Our DFT code, DD-RSH-CAM single point (8 atoms, 75 k-points): 64 s on 16 vCPUs (AMD EPYC).", "Our DFT code, r²SCAN single point, 2 runs (8 atoms): 11 s (4×4×4 k-mesh) and 19 s (200 k-points) on 4 vCPUs (AMD EPYC).", "Our DFT code, r²SCAN single point with band energies, 3 runs (8 atoms, 5×5×5 k-mesh): from 12 s (bands at 3 k-points) to 30 s (bands at 97 k-points) on 4 vCPUs (AMD EPYC), summing to 56 s.", "Our DFT code, HSE06 single point (8 atoms, 75 k-points): 43 s on 16 vCPUs (AMD EPYC).", "Our DFT code, r²SCAN DFPT Γ-point phonons, permittivity and Born charges with their ground state (8 atoms, 200 k-points, further k-points of its own for the field's response): 2.8 min on 16 vCPUs (AMD EPYC).", "pydefect, finite-size charge corrections, 12 runs: 2 to 3 s each on 4 vCPUs, summing to 29 s.", "Its runs, timed or not, include those on the perfect crystal, and the semilocal search for the defect's structures."]}}